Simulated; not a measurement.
{"formula": "Cs4CaU3O12", "space_group": "Im-3m", "property": "relaxed structure and formation energy", "method": {"name": "r²SCAN", "program": "dft", "known_error": "On compounds of Pa to Cm in our tests, with or without rVV10, it missed over 50 measured formation enthalpies by 0.07 to 0.08 eV per atom and 147 volumes by 2.2% on average. Its competing phases and elements may have used any of our builds. Put on one zero, their energies agreed within 0.13 meV per atom in nine of ten, but about one magnetic run in fifty ended in another state."}, "notes": ["A learned potential took the relaxation's first steps, and DFT finished it. No distortion of lower symmetry was looked for, except any that an order of spins or orbitals brings, so the crystal may be unstable against one.", "The values with spin–orbit coupling rest on a further run, with no atom moved. All the others leave it out. With Pa to Cm we haven't tested the coupling's effect on the formation energy against measurement, and it can differ much between functionals and between programs.", "The hull is built from a list of measured and predicted phases of these elements, in the same method. Most of those were relaxed by a learned potential and then loosely by DFT, which in a few left the potential's cell as it was.", "In our tests the cohesive energies of Th to Cm missed by up to 1 eV per atom.", "A label such as O1 counts that element's sites, in the structure's order.", "The formation energy is relative to bcc Cs, fcc Ca, α-U and O₂ molecules.", "Our list of phases has no other structure of this formula, so none was compared.", "Uranium has no stable isotope, so this crystal is radioactive.", "Where empty 5f levels set the gap, that in r²SCAN can be far narrower than a hybrid functional's, and we haven't tested it against measurement.", "With spin–orbit coupling a gap in r²SCAN is usually too narrow, so it needn't be nearer the real one than the gap without."], "caution": "Some of these results are doubtful; see the notes after them.", "values": {"formation_energy_eV_per_atom": -2.993, "energy_above_hull_meV_per_atom": 37, "cohesive_energy_eV_per_atom": 5.76, "band_gap_eV": 2.13, "density_g_per_cm3": 7.15, "volume_Å3_per_atom": 17.17, "magnetic_order": "none", "formation_energy_with_spin_orbit_eV_per_atom": -3.025, "band_gap_with_spin_orbit_eV": 1.56, "dimensions_of_bonding": 3, "is_polar": false, "nearest_neighbours_Å": {"U–O": 1.95, "Ca–O": 2.46, "Cs–O": 3.12}, "neighbours": {"Cs": "12 O (6 at 3.12 and 6 at 3.13 Å) [CsO₁₂ cuboctahedron]", "Ca": "6 O at 2.46 Å [CaO₆ octahedron]", "U": "6 O (2 at 1.95 and 4 at 2.21 Å, the nearest two 180° apart) [UO₆ octahedron, uneven bonds]", "O1": "2 U at 2.21 Å (180° apart) and 4 Cs at 3.12 Å", "O2": "1 U at 1.95 Å, 1 Ca at 2.46 Å and 4 Cs at 3.13 Å"}, "shortest_distances_of_other_pairs_Å": {"Cs–Ca": 3.82, "Cs–U": 3.82}, "lowest_mixture_of_other_formulas": [{"formula": "Cs2UO4", "space_group": "I4/mmm", "share_of_atoms": 0.7, "formation_energy_eV_per_atom": -2.839, "structure_is_from": "the Materials Project"}, {"formula": "CaUO4", "space_group": "R-3m", "share_of_atoms": 0.3, "formation_energy_eV_per_atom": -3.479, "structure_is_from": "the Materials Project"}], "energy_above_that_mixture_meV_per_atom": 37}, "structure": {"cell": {"a": 8.823}, "sites": [["Cs", "8c", 0.25, 0.25, 0.25], ["Ca", "2a", 0, 0, 0], ["U", "6b", 0, 0.5, 0.5], ["O", "12d", 0.25, 0, 0.5], ["O", "12e", 0.2793, 0, 0]], "relaxed_in": "r²SCAN", "before_relaxation": {"source": "a calculated one from the Alexandria database", "space_group": "Im-3m", "cell": {"a": 8.89}, "sites": [["Cs", "8c", 0.25, 0.25, 0.25], ["Ca", "2a", 0, 0, 0], ["U", "6b", 0, 0.5, 0.5], ["O", "12d", 0.25, 0, 0.5], ["O", "12e", 0.2789, 0, 0]]}}, "notes_on_the_results": {"notes": ["Through its 6 O, Ca shares corners with 6 U. Through its 6 O, U shares corners with 2 Ca and 4 U (U–O–U 180°). That count leaves out Cs.", "No moments survive from a start with parallel spins.", "Whether the band gap is direct is left open, since the calculated cell is nearly 4 copies of a smaller one, whose bands it folds together."]}, "run_times": {"relaxation_and_ground_state": ["The learned potential PET-OMat, first guess at the structure, which DFT may not use (20 atoms): 7 s on 4 vCPUs (AMD EPYC).", "r²SCAN single point, 3 runs (20 atoms): from 12 s (5×5×5 k-mesh) to 15 s (3×3×3 k-mesh, spin-polarised) on 4 vCPUs (Intel Xeon), summing to 39 s.", "r²SCAN relaxation (20 atoms, 3×3×3 k-mesh, 5 steps): 41 s on 4 vCPUs (Intel Xeon).", "r²SCAN single point with band energies, 2 runs (20 atoms, 3×3×3 k-mesh): 14 s (bands at 20 k-points) and 14 s (bands at 4 k-points) on 4 vCPUs (Intel Xeon).", "r²SCAN+SOC single point with band energies, 2 runs (20 atoms, 3×3×3 k-mesh): 6 s (bands at 9 k-points) and 14 s (with a search for the band edges over many further k-points) on 16 vCPUs.", "Together these used 13 vCPU-minutes."]}}